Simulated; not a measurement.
{"formula": "Pb3V2O8", "space_group": "R-3m", "property": "barrier to an ion's migration", "of": {"ion": "Pb", "charge": 2, "mechanism": "interstitial", "path": "the easiest"}, "method": {"name": "a search for hops in the learned potential PET-MAD, which gave no path to be calculated in r²SCAN", "program": "UPET 0.3.1 and ASE 3.30", "known_error": "For insulators' own interstitials we have compared only four barriers with measurements, and plain r²SCAN was 0.2 to 0.4 eV too low for F in three fluorites, and 0.06 for Ag in AgBr."}, "notes": ["Within one search, any second potential only recalculates the energies, with no atom moved, and its figures aren't given here.", "The values leave out spin–orbit coupling.", "The remaining notes are on the crystal's structure and ground state.", "A real form can lie above another if it is made at high pressure or temperature. DFT can also misrank two forms, as r²SCAN puts rutile above anatase, and hcp Co above bcc.", "In our tests on thirteen oxides of pentavalent V, the gap in r²SCAN was from 13% narrower than the measured one to 30% wider, and more often wider.", "With spin–orbit coupling a gap in r²SCAN is usually too narrow, so it needn't be nearer the real one than the gap without."], "caution": "The crystal's structure or ground state is in some doubt; see the notes after the results.", "values": {"barrier_eV": null}, "structure": {"cell": {"a": 5.7, "c": 20.129}, "sites": [["Pb", "3a", 0, 0, 0], ["Pb", "6c", 0, 0, 0.2015], ["V", "6c", 0, 0, 0.4047], ["O", "6c", 0, 0, 0.3208], ["O", "18h", 0.1643, 0.8357, 0.5669]], "relaxed_in": "r²SCAN", "starting_structure": "a calculated one from the Materials Project"}, "ground_state": {"method": "r²SCAN", "program": "dft", "energy_above_hull_meV_per_atom": 22, "magnetic_order": "none"}, "notes_on_the_results": {"notes": ["No barrier is given, since in the learned potential PET-MAD the atoms round the interstitial rearrange too far for it to be followed from site to site, which can be a sign that the crystal itself is unstable. That rests on structures that the potential relaxed and DFT didn't.", "The remaining notes are on the crystal's structure and ground state.", "The crystal lies 22 meV per atom above another structure of this formula, one from the Materials Project in space group P2_1/c."]}, "run_times": {"this_property": ["The learned potential PET-MAD, relaxations and nudged elastic bands for an interstitial's hops, unfinished (53 atoms): 84 s on 16 vCPUs (Intel Xeon)."]}}